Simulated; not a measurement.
{"material": "amorphous Sc₀.₇Si₀.₃O₁.₄₁N₀.₁₆ on GaN", "family": "amorphous insulators on GaN and silicon carbide", "design": {"channel": "GaN", "host": "Sc", "guest": "Si", "share": 0.3, "nitrogen": 0.1}, "what": "one periodic stack of amorphous Sc₀.₇Si₀.₃O₁.₄₁N₀.₁₆ and GaN(0001), with two interfaces", "formula": "Ga120Sc32H18N128O73Si14", "method": "Quenched from the melt with the learned potential PET-MAD, and partly relaxed in r²SCAN with the channel's inner planes held. The barriers use this stack's line-up, HSE06 edges for the channel, and dielectric-dependent PBE0 edges for the vibrating glass. The channel is two mirrored halves, whose backs are capped with hydrogen and face each other across a gap.", "check_against_measurements": {"summary": "Barriers for holes were compared with 18 photoemission values from three groups, mostly of simple oxides on GaN. A change of insulator within one group's values was 0.63 eV off, against 1.03 eV for predicting no change, but among the metal oxides alone it was hardly better than predicting no change. Barriers for electrons failed the same check (1.6 eV off, no better than no change), and oxynitrides, the interface's own dipole and the other properties are unchecked.", "properties": {"barrier for holes": {"bar": "missed, with an error in a change of 0.63 eV, where 0.5 was allowed and predicting no change gives 1.03", "least_change_taken_as_resolved": "0.65 eV"}}, "failed": {"barrier for electrons": "an error in a change of 1.63 eV, against a bar of 0.50 and 1.60 for predicting no change"}}, "known_limit": "Against 12 measured cases on GaN and SiC, ten of this method's conduction edges were within about 0.8 eV, as often high as low. MgO's was about 3 eV too low, and that of an oxide of Al and Ti 1.5 eV too high. So a change in the barrier for electrons between insulators was no better than predicting none.", "caveats": ["By our own rule, a cell is partly crystallised if its cations' strongest Bragg peak is over half a perfect crystal's. Glassy ones have 0.15 to 0.4 of it, and some lie between.", "The hybrid's gaps of these glasses can miss those of real films by about 2 eV either way. Silica's is 9.9 eV against a measured 8.9 (Afanas'ev and Stesmans, 2000), and MgO's barriers on GaN are 2.3 eV for holes and 0.1 for electrons, against a measured 1.2 and 2.8 (Supardan and colleagues, 2019)."], "quench_ps": 13.8, "partly_crystallised": false, "strongest_bragg_peak_of_the_cations": 0.219, "barriers_ev": {"electrons": 1.941, "holes": 0.798}, "r2scan_gap_at_one_k_point_ev": 2.0, "largest_force_left_ev_angstrom": 0.113, "structure_from_learned_potential": {"lattice_angstrom": [[9.567, 5.524, 0.0], [-9.567, 5.524, 0.0], [0.0, 0.0, 46.4]], "sites_fractional": [["Ga", 0.9899, 0.4928, 0.6051], ["Ga", 0.1404, 0.8198, 0.6044], ["Ga", 0.0062, 0.0028, 0.604], ["Ga", 0.1677, 0.3321, 0.6087], ["Ga", 0.3324, 0.6669, 0.5994], ["Ga", 0.3307, 0.1665, 0.6062], ["Ga", 0.5027, 0.4995, 0.6035], ["Ga", 0.6567, 0.8276, 0.6102], ["Ga", 0.4952, 0.9981, 0.6059], ["Ga", 0.6668, 0.3353, 0.6049], ["Ga", 0.8447, 0.6698, 0.6014], ["Ga", 0.8371, 0.1763, 0.6014], ["N", 0.1619, 0.6614, 0.5918], ["N", 0.3229, 0.9921, 0.5939], ["N", 0.1696, 0.1711, 0.5908], ["N", 0.3343, 0.5006, 0.5917], ["N", 0.4989, 0.8344, 0.5906], ["N", 0.4975, 0.3296, 0.5904], ["N", 0.6714, 0.6706, 0.5926], ["N", 0.8294, 0.9995, 0.5952], ["N", 0.6638, 0.166, 0.5919], ["N", 0.8273, 0.4958, 0.5887], ["N", 0.9958, 0.8408, 0.5862], ["N", 0.0067, 0.3338, 0.5899], ["Ga", 0.1648, 0.6659, 0.5485], ["Ga", 0.3315, 0.9994, 0.55], ["Ga", 0.1676, 0.1678, 0.5492], ["Ga", 0.3325, 0.4979, 0.5487], ["Ga", 0.5015, 0.8346, 0.5485], ["Ga", 0.4996, 0.3322, 0.5487], ["Ga", 0.6677, 0.6679, 0.5495], ["Ga", 0.8329, 0.9985, 0.5499], ["Ga", 0.6659, 0.1672, 0.5488], ["Ga", 0.8322, 0.499, 0.5478], ["Ga", 0.9999, 0.8346, 0.5463], ["Ga", 0.0023, 0.334, 0.5484], ["N", 0.0, 0.5, 0.5349], ["N", 0.1667, 0.8333, 0.5349], ["N", 0.0, 0.0, 0.5349], ["N", 0.1667, 0.3333, 0.5349], ["N", 0.3333, 0.6667, 0.5349], ["N", 0.3333, 0.1667, 0.5349], ["N", 0.5, 0.5, 0.5349], ["N", 0.6667, 0.8333, 0.5349], ["N", 0.5, 0.0, 0.5349], ["N", 0.6667, 0.3333, 0.5349], ["N", 0.8333, 0.6667, 0.5349], ["N", 0.8333, 0.1667, 0.5349], ["Ga", 0.0, 0.5, 0.4927], ["Ga", 0.1667, 0.8333, 0.4927], ["Ga", 0.0, 0.0, 0.4927], ["Ga", 0.1667, 0.3333, 0.4927], ["Ga", 0.3333, 0.6667, 0.4927], ["Ga", 0.3333, 0.1667, 0.4927], ["Ga", 0.5, 0.5, 0.4927], ["Ga", 0.6667, 0.8333, 0.4927], ["Ga", 0.5, 0.0, 0.4927], ["Ga", 0.6667, 0.3333, 0.4927], ["Ga", 0.8333, 0.6667, 0.4927], ["Ga", 0.8333, 0.1667, 0.4927], ["N", 0.1667, 0.6667, 0.4789], ["N", 0.3333, 1.0, 0.4789], ["N", 0.1667, 0.1667, 0.4789], ["N", 0.3333, 0.5, 0.4789], ["N", 0.5, 0.8333, 0.4789], ["N", 0.5, 0.3333, 0.4789], ["N", 0.6667, 0.6667, 0.4789], ["N", 0.8333, 1.0, 0.4789], ["N", 0.6667, 0.1667, 0.4789], ["N", 0.8333, 0.5, 0.4789], ["N", 0.0, 0.8333, 0.4789], ["N", 1.0, 0.3333, 0.4789], ["Ga", 0.1667, 0.6667, 0.4368], ["Ga", 0.3333, 1.0, 0.4368], ["Ga", 0.1667, 0.1667, 0.4368], ["Ga", 0.3333, 0.5, 0.4368], ["Ga", 0.5, 0.8333, 0.4368], ["Ga", 0.5, 0.3333, 0.4368], ["Ga", 0.6667, 0.6667, 0.4368], ["Ga", 0.8333, 1.0, 0.4368], ["Ga", 0.6667, 0.1667, 0.4368], ["Ga", 0.8333, 0.5, 0.4368], ["Ga", 0.0, 0.8333, 0.4368], ["Ga", 1.0, 0.3333, 0.4368], ["N", 0.0, 0.5, 0.423], ["N", 0.1667, 0.8333, 0.423], ["N", 0.0, 0.0, 0.423], ["N", 0.1667, 0.3333, 0.423], ["N", 0.3333, 0.6667, 0.423], ["N", 0.3333, 0.1667, 0.423], ["N", 0.5, 0.5, 0.423], ["N", 0.6667, 0.8333, 0.423], ["N", 0.5, 0.0, 0.423], ["N", 0.6667, 0.3333, 0.423], ["N", 0.8333, 0.6667, 0.423], ["N", 0.8333, 0.1667, 0.423], ["Ga", 0.0, 0.5, 0.3808], ["Ga", 0.1667, 0.8333, 0.3808], ["Ga", 0.0, 0.0, 0.3808], ["Ga", 0.1667, 0.3333, 0.3808], ["Ga", 0.3333, 0.6667, 0.3808], ["Ga", 0.3333, 0.1667, 0.3808], ["Ga", 0.5, 0.5, 0.3808], ["Ga", 0.6667, 0.8333, 0.3808], ["Ga", 0.5, 0.0, 0.3808], ["Ga", 0.6667, 0.3333, 0.3808], ["Ga", 0.8333, 0.6667, 0.3808], ["Ga", 0.8333, 0.1667, 0.3808], ["N", 0.1667, 0.6667, 0.367], ["N", 0.3333, 1.0, 0.367], ["N", 0.1667, 0.1667, 0.367], ["N", 0.3333, 0.5, 0.367], ["N", 0.5, 0.8333, 0.367], ["N", 0.5, 0.3333, 0.367], ["N", 0.6667, 0.6667, 0.367], ["N", 0.8333, 1.0, 0.367], ["N", 0.6667, 0.1667, 0.367], ["N", 0.8333, 0.5, 0.367], ["N", 0.0, 0.8333, 0.367], ["N", 1.0, 0.3333, 0.367], ["H", 0.3333, 1.0, 0.345], ["H", 0.1667, 0.1667, 0.345], ["H", 0.3333, 0.5, 0.345], ["H", 0.5, 0.8333, 0.345], ["H", 0.6667, 0.6667, 0.345], ["H", 0.6667, 0.1667, 0.345], ["H", 0.8333, 0.5, 0.345], ["H", 0.0, 0.8333, 0.345], ["H", 1.0, 0.3333, 0.345], ["Ga", 0.006, 0.5061, 0.0004], ["Ga", 0.1709, 0.8404, 0.9988], ["Ga", 0.0056, 0.0029, 0.9991], ["Ga", 0.1719, 0.3379, 0.0014], ["Ga", 0.3411, 0.6751, 0.0014], ["Ga", 0.3433, 0.1763, 0.9997], ["Ga", 0.5072, 0.5069, 0.0038], ["Ga", 0.6722, 0.8372, 0.0006], ["Ga", 0.5086, 0.0066, 0.9997], ["Ga", 0.675, 0.3388, 0.0025], ["Ga", 0.8394, 0.6715, 0.9973], ["Ga", 0.8408, 0.1717, 0.9981], ["N", 0.1721, 0.6743, 0.0136], ["N", 0.341, 0.0078, 0.0128], ["N", 0.1743, 0.1709, 0.0131], ["N", 0.3377, 0.5053, 0.0145], ["N", 0.5063, 0.8407, 0.0145], ["N", 0.5065, 0.3374, 0.0153], ["N", 0.6752, 0.6728, 0.0148], ["N", 0.8396, 0.0059, 0.0131], ["N", 0.6752, 0.1712, 0.0136], ["N", 0.8403, 0.5062, 0.014], ["N", 0.004, 0.8374, 0.0136], ["N", 0.0037, 0.3374, 0.0139], ["Ga", 0.1672, 0.668, 0.0558], ["Ga", 0.3342, 0.0008, 0.0554], ["Ga", 0.1676, 0.1666, 0.0557], ["Ga", 0.3335, 0.5007, 0.0565], ["Ga", 0.5011, 0.8345, 0.0562], ["Ga", 0.5003, 0.3329, 0.0568], ["Ga", 0.6691, 0.6683, 0.0563], ["Ga", 0.8346, 0.0011, 0.0554], ["Ga", 0.6681, 0.1667, 0.0559], ["Ga", 0.8347, 0.502, 0.0559], ["Ga", 0.0002, 0.8335, 0.0554], ["Ga", 0.9996, 0.3336, 0.0559], ["N", 0.0, 0.5, 0.0698], ["N", 0.1667, 0.8333, 0.0698], ["N", 0.0, 0.0, 0.0698], ["N", 0.1667, 0.3333, 0.0698], ["N", 0.3333, 0.6667, 0.0698], ["N", 0.3333, 0.1667, 0.0698], ["N", 0.5, 0.5, 0.0698], ["N", 0.6667, 0.8333, 0.0698], ["N", 0.5, 0.0, 0.0698], ["N", 0.6667, 0.3333, 0.0698], ["N", 0.8333, 0.6667, 0.0698], ["N", 0.8333, 0.1667, 0.0698], ["Ga", 0.0, 0.5, 0.1119], ["Ga", 0.1667, 0.8333, 0.1119], ["Ga", 0.0, 0.0, 0.1119], ["Ga", 0.1667, 0.3333, 0.1119], ["Ga", 0.3333, 0.6667, 0.1119], ["Ga", 0.3333, 0.1667, 0.1119], ["Ga", 0.5, 0.5, 0.1119], ["Ga", 0.6667, 0.8333, 0.1119], ["Ga", 0.5, 0.0, 0.1119], ["Ga", 0.6667, 0.3333, 0.1119], ["Ga", 0.8333, 0.6667, 0.1119], ["Ga", 0.8333, 0.1667, 0.1119], ["N", 0.1667, 0.6667, 0.1257], ["N", 0.3333, 1.0, 0.1257], ["N", 0.1667, 0.1667, 0.1257], ["N", 0.3333, 0.5, 0.1257], ["N", 0.5, 0.8333, 0.1257], ["N", 0.5, 0.3333, 0.1257], ["N", 0.6667, 0.6667, 0.1257], ["N", 0.8333, 1.0, 0.1257], ["N", 0.6667, 0.1667, 0.1257], ["N", 0.8333, 0.5, 0.1257], ["N", 0.0, 0.8333, 0.1257], ["N", 1.0, 0.3333, 0.1257], ["Ga", 0.1667, 0.6667, 0.1679], ["Ga", 0.3333, 1.0, 0.1679], ["Ga", 0.1667, 0.1667, 0.1679], ["Ga", 0.3333, 0.5, 0.1679], ["Ga", 0.5, 0.8333, 0.1679], ["Ga", 0.5, 0.3333, 0.1679], ["Ga", 0.6667, 0.6667, 0.1679], ["Ga", 0.8333, 1.0, 0.1679], ["Ga", 0.6667, 0.1667, 0.1679], ["Ga", 0.8333, 0.5, 0.1679], ["Ga", 0.0, 0.8333, 0.1679], ["Ga", 1.0, 0.3333, 0.1679], ["N", 0.0, 0.5, 0.1817], ["N", 0.1667, 0.8333, 0.1817], ["N", 0.0, 0.0, 0.1817], ["N", 0.1667, 0.3333, 0.1817], ["N", 0.3333, 0.6667, 0.1817], ["N", 0.3333, 0.1667, 0.1817], ["N", 0.5, 0.5, 0.1817], ["N", 0.6667, 0.8333, 0.1817], ["N", 0.5, 0.0, 0.1817], ["N", 0.6667, 0.3333, 0.1817], ["N", 0.8333, 0.6667, 0.1817], ["N", 0.8333, 0.1667, 0.1817], ["Ga", 0.0, 0.5, 0.2239], ["Ga", 0.1667, 0.8333, 0.2239], ["Ga", 0.0, 0.0, 0.2239], ["Ga", 0.1667, 0.3333, 0.2239], ["Ga", 0.3333, 0.6667, 0.2239], ["Ga", 0.3333, 0.1667, 0.2239], ["Ga", 0.5, 0.5, 0.2239], ["Ga", 0.6667, 0.8333, 0.2239], ["Ga", 0.5, 0.0, 0.2239], ["Ga", 0.6667, 0.3333, 0.2239], ["Ga", 0.8333, 0.6667, 0.2239], ["Ga", 0.8333, 0.1667, 0.2239], ["N", 0.1667, 0.6667, 0.2377], ["N", 0.3333, 1.0, 0.2377], ["N", 0.1667, 0.1667, 0.2377], ["N", 0.3333, 0.5, 0.2377], ["N", 0.5, 0.8333, 0.2377], ["N", 0.5, 0.3333, 0.2377], ["N", 0.6667, 0.6667, 0.2377], ["N", 0.8333, 1.0, 0.2377], ["N", 0.6667, 0.1667, 0.2377], ["N", 0.8333, 0.5, 0.2377], ["N", 0.0, 0.8333, 0.2377], ["N", 1.0, 0.3333, 0.2377], ["H", 0.3333, 1.0, 0.2597], ["H", 0.1667, 0.1667, 0.2597], ["H", 0.3333, 0.5, 0.2597], ["H", 0.5, 0.8333, 0.2597], ["H", 0.6667, 0.6667, 0.2597], ["H", 0.6667, 0.1667, 0.2597], ["H", 0.8333, 0.5, 0.2597], ["H", 0.0, 0.8333, 0.2597], ["H", 1.0, 0.3333, 0.2597], ["O", 0.6684, 0.3411, 0.9615], ["Sc", 0.7012, 0.849, 0.8875], ["Si", 0.4938, 0.8549, 0.6621], ["Si", 0.0962, 0.4089, 0.7601], ["Sc", 0.5022, 0.8311, 0.9366], ["O", 0.3272, 0.6234, 0.7949], ["O", 0.2543, 0.7442, 0.7157], ["O", 0.8058, 0.1444, 0.8085], ["O", 0.4403, 0.3725, 0.7577], ["O", 0.1926, 0.2836, 0.7016], ["O", 0.6221, 0.7092, 0.8438], ["O", 0.3826, 0.4214, 0.8138], ["O", 0.7753, 0.3652, 0.7009], ["Sc", 0.756, 0.232, 0.7379], ["Sc", 0.6928, 0.1725, 0.9326], ["O", 0.6301, 0.7615, 0.7263], ["Sc", 0.0669, 0.9317, 0.7298], ["O", 0.7653, 0.9683, 0.8483], ["Sc", 0.4236, 0.1853, 0.8307], ["Si", 0.5898, 0.8861, 0.7289], ["N", 0.1299, 0.2664, 0.9003], ["Sc", 0.6724, 0.6725, 0.9383], ["N", 0.5242, 0.3851, 0.6943], ["O", 0.1787, 0.8763, 0.96], ["O", 0.9893, 0.9529, 0.6936], ["O", 0.3676, 0.2013, 0.6469], ["O", 0.0907, 0.6374, 0.8523], ["Sc", 0.1031, 0.4036, 0.8754], ["O", 0.3258, 0.8722, 0.8581], ["N", 0.1722, 0.3085, 0.6477], ["Sc", 0.563, 0.0019, 0.7878], ["Sc", 0.7677, 0.7726, 0.7584], ["Sc", 0.2794, 0.6933, 0.7574], ["O", 0.5257, 0.4928, 0.9645], ["O", 0.9815, 0.6937, 0.6299], ["Si", 0.1887, 0.6627, 0.6858], ["N", 0.5879, 0.7838, 0.6488], ["O", 0.7221, 0.8768, 0.7925], ["O", 0.2444, 0.0181, 0.6977], ["Sc", 0.0064, 0.8548, 0.9337], ["Sc", 0.8556, 0.4895, 0.6661], ["O", 0.3448, 0.6767, 0.9614], ["Sc", 0.2526, 0.1899, 0.8875], ["N", 0.8462, 0.6733, 0.957], ["O", 0.0143, 0.0175, 0.9593], ["O", 0.3941, 0.2163, 0.958], ["Sc", 0.0225, 0.1778, 0.9388], ["Si", 0.5879, 0.4284, 0.7734], ["Sc", 0.503, 0.009, 0.8782], ["O", 0.6756, 0.5952, 0.7829], ["O", 0.0674, 0.9779, 0.6395], ["O", 0.9682, 0.8385, 0.8373], ["O", 0.1633, 0.341, 0.9615], ["Si", 0.6521, 0.843, 0.8247], ["N", 0.59, 0.1835, 0.8486], ["O", 0.6791, 0.2038, 0.7769], ["O", 0.0191, 0.5116, 0.9601], ["Si", 0.5387, 0.3648, 0.9497], ["Si", 0.6243, 0.342, 0.7147], ["O", 0.5221, 0.0146, 0.9593], ["O", 0.7951, 0.3502, 0.9091], ["Sc", 0.188, 0.5164, 0.9428], ["O", 0.9236, 0.736, 0.7452], ["O", 0.3178, 0.7452, 0.6616], ["O", 0.4034, 0.0412, 0.7985], ["O", 0.2455, 0.4877, 0.7436], ["Si", 0.272, 0.4717, 0.8104], ["O", 0.2461, 0.9543, 0.7508], ["Sc", 0.9734, 0.8027, 0.6669], ["Si", 0.8835, 0.1238, 0.836], ["Sc", 0.3438, 0.0157, 0.9365], ["Sc", 0.738, 0.3013, 0.8167], ["O", 0.2073, 0.7798, 0.7926], ["O", 0.9985, 0.089, 0.8208], ["O", 0.2372, 0.5081, 0.8425], ["O", 0.5339, 0.9077, 0.6966], ["O", 0.7312, 0.0323, 0.74], ["O", 0.8491, 0.1773, 0.9573], ["Sc", 0.6315, 0.3357, 0.8838], ["Si", 0.076, 0.995, 0.8279], ["O", 0.1672, 0.5629, 0.9033], ["Si", 0.2154, 0.408, 0.677], ["O", 0.0535, 0.5304, 0.7593], ["O", 0.78, 0.6447, 0.6698], ["O", 0.4468, 0.3265, 0.8641], ["O", 0.0471, 0.6715, 0.6812], ["Sc", 0.1661, 0.1212, 0.6721], ["O", 0.545, 0.7099, 0.9099], ["O", 0.133, 0.495, 0.684], ["O", 0.2099, 0.0913, 0.8482], ["O", 0.8741, 0.5097, 0.807], ["O", 0.6482, 0.3503, 0.645], ["O", 0.6528, 0.9965, 0.9047], ["O", 0.9457, 0.9717, 0.7557], ["O", 0.5739, 0.3511, 0.8053], ["Sc", 0.8902, 0.0897, 0.7731], ["O", 0.9983, 0.6952, 0.9078], ["O", 0.5925, 0.4379, 0.9183], ["O", 0.5166, 0.9917, 0.6447], ["O", 0.5135, 0.1509, 0.9082], ["O", 0.1272, 0.3629, 0.7921], ["O", 0.9607, 0.2679, 0.7486], ["O", 0.5199, 0.8683, 0.8234], ["Sc", 0.2753, 0.7205, 0.8296], ["O", 0.1956, 0.0152, 0.9101], ["Sc", 0.1819, 0.7464, 0.8905], ["Sc", 0.3652, 0.4124, 0.7234], ["Sc", 0.8927, 0.5654, 0.7653], ["Si", 0.25, 0.9401, 0.7852], ["O", 0.9299, 0.2562, 0.8555], ["Sc", 0.5926, 0.6334, 0.6754], ["Si", 0.507, 0.3445, 0.6582], ["O", 0.8313, 0.8334, 0.9114], ["O", 0.1465, 0.9922, 0.7972], ["O", 0.9107, 0.3983, 0.6381], ["O", 0.5087, 0.4813, 0.6431], ["O", 0.3629, 0.8679, 0.9131], ["O", 0.552, 0.1704, 0.7206], ["Sc", 0.9205, 0.6386, 0.8418], ["Sc", 0.8824, 0.5307, 0.9339], ["N", 0.6968, 0.4187, 0.7476], ["Sc", 0.5588, 0.5009, 0.8374], ["Sc", 0.3762, 0.9758, 0.7172], ["O", 0.7304, 0.5073, 0.8568], ["N", 0.4683, 0.8773, 0.7524], ["O", 0.6479, 0.8131, 0.9617], ["O", 0.379, 0.5297, 0.6872]]}, "structure_after_r2scan": {"lattice_angstrom": [[9.567, 5.524, 0.0], [-9.567, 5.524, 0.0], [0.0, 0.0, 46.4]], "sites_fractional": [["Ga", 0.9871, 0.4912, 0.6045], ["Ga", 0.1401, 0.8204, 0.6044], ["Ga", 0.0036, 0.0013, 0.6042], ["Ga", 0.1656, 0.3294, 0.6078], ["Ga", 0.3319, 0.6668, 0.6001], ["Ga", 0.3288, 0.1648, 0.6058], ["Ga", 0.501, 0.4994, 0.6034], ["Ga", 0.6566, 0.8295, 0.6103], ["Ga", 0.495, 0.9973, 0.6059], ["Ga", 0.6625, 0.3321, 0.6042], ["Ga", 0.8419, 0.6664, 0.6011], ["Ga", 0.8407, 0.1916, 0.606], ["N", 0.1613, 0.6615, 0.5919], ["N", 0.3227, 0.9918, 0.5936], ["N", 0.1679, 0.1679, 0.5905], ["N", 0.3334, 0.5002, 0.5917], ["N", 0.4982, 0.8337, 0.5906], ["N", 0.495, 0.3293, 0.5901], ["N", 0.6703, 0.6704, 0.5928], ["N", 0.83, 0.006, 0.5966], ["N", 0.6625, 0.1649, 0.592], ["N", 0.8242, 0.4928, 0.5884], ["N", 0.9934, 0.838, 0.5864], ["N", 0.009, 0.3366, 0.5892], ["Ga", 0.1648, 0.6657, 0.5487], ["Ga", 0.3316, 0.9993, 0.55], ["Ga", 0.1672, 0.1672, 0.5491], ["Ga", 0.3322, 0.4981, 0.5489], ["Ga", 0.5013, 0.8346, 0.5486], ["Ga", 0.4993, 0.3322, 0.5486], ["Ga", 0.6678, 0.6683, 0.5496], ["Ga", 0.8328, 0.0008, 0.5509], ["Ga", 0.6666, 0.1667, 0.5493], ["Ga", 0.8319, 0.4987, 0.5476], ["Ga", 0.9997, 0.8345, 0.5465], ["Ga", 0.0017, 0.3332, 0.5484], ["N", 0.0, 0.5, 0.5349], ["N", 0.1667, 0.8333, 0.5349], ["N", 0.0, 0.0, 0.5349], ["N", 0.1667, 0.3333, 0.5349], ["N", 0.3333, 0.6667, 0.5349], ["N", 0.3333, 0.1667, 0.5349], ["N", 0.5, 0.5, 0.5349], ["N", 0.6667, 0.8333, 0.5349], ["N", 0.5, 0.0, 0.5349], ["N", 0.6667, 0.3333, 0.5349], ["N", 0.8333, 0.6667, 0.5349], ["N", 0.8333, 0.1667, 0.5349], ["Ga", 0.0, 0.5, 0.4927], ["Ga", 0.1667, 0.8333, 0.4927], ["Ga", 0.0, 0.0, 0.4927], ["Ga", 0.1667, 0.3333, 0.4927], ["Ga", 0.3333, 0.6667, 0.4927], ["Ga", 0.3333, 0.1667, 0.4927], ["Ga", 0.5, 0.5, 0.4927], ["Ga", 0.6667, 0.8333, 0.4927], ["Ga", 0.5, 0.0, 0.4927], ["Ga", 0.6667, 0.3333, 0.4927], ["Ga", 0.8333, 0.6667, 0.4927], ["Ga", 0.8333, 0.1667, 0.4927], ["N", 0.1667, 0.6667, 0.4789], ["N", 0.3333, 1.0, 0.4789], ["N", 0.1667, 0.1667, 0.4789], ["N", 0.3333, 0.5, 0.4789], ["N", 0.5, 0.8333, 0.4789], ["N", 0.5, 0.3333, 0.4789], ["N", 0.6667, 0.6667, 0.4789], ["N", 0.8333, 1.0, 0.4789], ["N", 0.6667, 0.1667, 0.4789], ["N", 0.8333, 0.5, 0.4789], ["N", 0.0, 0.8333, 0.4789], ["N", 1.0, 0.3333, 0.4789], ["Ga", 0.1667, 0.6667, 0.4368], ["Ga", 0.3333, 1.0, 0.4368], ["Ga", 0.1667, 0.1667, 0.4368], ["Ga", 0.3333, 0.5, 0.4368], ["Ga", 0.5, 0.8333, 0.4368], ["Ga", 0.5, 0.3333, 0.4368], ["Ga", 0.6667, 0.6667, 0.4368], ["Ga", 0.8333, 1.0, 0.4368], ["Ga", 0.6667, 0.1667, 0.4368], ["Ga", 0.8333, 0.5, 0.4368], ["Ga", 0.0, 0.8333, 0.4368], ["Ga", 1.0, 0.3333, 0.4368], ["N", 0.0, 0.5, 0.423], ["N", 0.1667, 0.8333, 0.423], ["N", 0.0, 0.0, 0.423], ["N", 0.1667, 0.3333, 0.423], ["N", 0.3333, 0.6667, 0.423], ["N", 0.3333, 0.1667, 0.423], ["N", 0.5, 0.5, 0.423], ["N", 0.6667, 0.8333, 0.423], ["N", 0.5, 0.0, 0.423], ["N", 0.6667, 0.3333, 0.423], ["N", 0.8333, 0.6667, 0.423], ["N", 0.8333, 0.1667, 0.423], ["Ga", 0.0, 0.5, 0.3808], ["Ga", 0.1667, 0.8333, 0.3808], ["Ga", 0.0, 0.0, 0.3808], ["Ga", 0.1667, 0.3333, 0.3808], ["Ga", 0.3333, 0.6667, 0.3808], ["Ga", 0.3333, 0.1667, 0.3808], ["Ga", 0.5, 0.5, 0.3808], ["Ga", 0.6667, 0.8333, 0.3808], ["Ga", 0.5, 0.0, 0.3808], ["Ga", 0.6667, 0.3333, 0.3808], ["Ga", 0.8333, 0.6667, 0.3808], ["Ga", 0.8333, 0.1667, 0.3808], ["N", 0.1667, 0.6667, 0.367], ["N", 0.3333, 1.0, 0.367], ["N", 0.1667, 0.1667, 0.367], ["N", 0.3333, 0.5, 0.367], ["N", 0.5, 0.8333, 0.367], ["N", 0.5, 0.3333, 0.367], ["N", 0.6667, 0.6667, 0.367], ["N", 0.8333, 1.0, 0.367], ["N", 0.6667, 0.1667, 0.367], ["N", 0.8333, 0.5, 0.367], ["N", 0.0, 0.8333, 0.367], ["N", 1.0, 0.3333, 0.367], ["H", 0.3333, 1.0, 0.345], ["H", 0.1667, 0.1667, 0.345], ["H", 0.3333, 0.5, 0.345], ["H", 0.5, 0.8333, 0.345], ["H", 0.6667, 0.6667, 0.345], ["H", 0.6667, 0.1667, 0.345], ["H", 0.8333, 0.5, 0.345], ["H", 0.0, 0.8333, 0.345], ["H", 1.0, 0.3333, 0.345], ["Ga", 0.0025, 0.5013, 0.0003], ["Ga", 0.1672, 0.836, 0.9989], ["Ga", 0.0017, 0.9979, 0.9992], ["Ga", 0.1682, 0.3328, 0.0011], ["Ga", 0.3368, 0.67, 0.0011], ["Ga", 0.3402, 0.1715, 0.9997], ["Ga", 0.5039, 0.5021, 0.0037], ["Ga", 0.668, 0.8324, 0.0004], ["Ga", 0.5047, 0.0018, 0.9993], ["Ga", 0.6718, 0.3345, 0.0023], ["Ga", 0.8359, 0.6669, 0.9974], ["Ga", 0.8372, 0.1672, 0.9979], ["N", 0.1688, 0.6698, 0.0135], ["N", 0.3381, 0.0037, 0.0128], ["N", 0.1712, 0.1665, 0.0131], ["N", 0.3346, 0.5008, 0.0143], ["N", 0.5023, 0.8361, 0.0142], ["N", 0.5038, 0.3332, 0.0153], ["N", 0.6715, 0.6685, 0.0147], ["N", 0.8358, 0.0014, 0.013], ["N", 0.6717, 0.1669, 0.0133], ["N", 0.8371, 0.5017, 0.0139], ["N", 0.0007, 0.8331, 0.0137], ["N", 0.0007, 0.3329, 0.0138], ["Ga", 0.1666, 0.6675, 0.0556], ["Ga", 0.3339, 0.0003, 0.0553], ["Ga", 0.1672, 0.1661, 0.0556], ["Ga", 0.333, 0.5002, 0.0563], ["Ga", 0.5005, 0.834, 0.056], ["Ga", 0.5001, 0.3326, 0.0568], ["Ga", 0.6688, 0.6679, 0.0561], ["Ga", 0.8338, 0.0006, 0.0553], ["Ga", 0.6677, 0.1661, 0.0557], ["Ga", 0.8343, 0.5014, 0.0558], ["Ga", 0.9996, 0.8329, 0.0554], ["Ga", 0.9992, 0.333, 0.0557], ["N", 0.0, 0.5, 0.0698], ["N", 0.1667, 0.8333, 0.0698], ["N", 0.0, 0.0, 0.0698], ["N", 0.1667, 0.3333, 0.0698], ["N", 0.3333, 0.6667, 0.0698], ["N", 0.3333, 0.1667, 0.0698], ["N", 0.5, 0.5, 0.0698], ["N", 0.6667, 0.8333, 0.0698], ["N", 0.5, 0.0, 0.0698], ["N", 0.6667, 0.3333, 0.0698], ["N", 0.8333, 0.6667, 0.0698], ["N", 0.8333, 0.1667, 0.0698], ["Ga", 0.0, 0.5, 0.1119], ["Ga", 0.1667, 0.8333, 0.1119], ["Ga", 0.0, 0.0, 0.1119], ["Ga", 0.1667, 0.3333, 0.1119], ["Ga", 0.3333, 0.6667, 0.1119], ["Ga", 0.3333, 0.1667, 0.1119], ["Ga", 0.5, 0.5, 0.1119], ["Ga", 0.6667, 0.8333, 0.1119], ["Ga", 0.5, 0.0, 0.1119], ["Ga", 0.6667, 0.3333, 0.1119], ["Ga", 0.8333, 0.6667, 0.1119], ["Ga", 0.8333, 0.1667, 0.1119], ["N", 0.1667, 0.6667, 0.1257], ["N", 0.3333, 1.0, 0.1257], ["N", 0.1667, 0.1667, 0.1257], ["N", 0.3333, 0.5, 0.1257], ["N", 0.5, 0.8333, 0.1257], ["N", 0.5, 0.3333, 0.1257], ["N", 0.6667, 0.6667, 0.1257], ["N", 0.8333, 1.0, 0.1257], ["N", 0.6667, 0.1667, 0.1257], ["N", 0.8333, 0.5, 0.1257], ["N", 0.0, 0.8333, 0.1257], ["N", 1.0, 0.3333, 0.1257], ["Ga", 0.1667, 0.6667, 0.1679], ["Ga", 0.3333, 1.0, 0.1679], ["Ga", 0.1667, 0.1667, 0.1679], ["Ga", 0.3333, 0.5, 0.1679], ["Ga", 0.5, 0.8333, 0.1679], ["Ga", 0.5, 0.3333, 0.1679], ["Ga", 0.6667, 0.6667, 0.1679], ["Ga", 0.8333, 1.0, 0.1679], ["Ga", 0.6667, 0.1667, 0.1679], ["Ga", 0.8333, 0.5, 0.1679], ["Ga", 0.0, 0.8333, 0.1679], ["Ga", 1.0, 0.3333, 0.1679], ["N", 0.0, 0.5, 0.1817], ["N", 0.1667, 0.8333, 0.1817], ["N", 0.0, 0.0, 0.1817], ["N", 0.1667, 0.3333, 0.1817], ["N", 0.3333, 0.6667, 0.1817], ["N", 0.3333, 0.1667, 0.1817], ["N", 0.5, 0.5, 0.1817], ["N", 0.6667, 0.8333, 0.1817], ["N", 0.5, 0.0, 0.1817], ["N", 0.6667, 0.3333, 0.1817], ["N", 0.8333, 0.6667, 0.1817], ["N", 0.8333, 0.1667, 0.1817], ["Ga", 0.0, 0.5, 0.2239], ["Ga", 0.1667, 0.8333, 0.2239], ["Ga", 0.0, 0.0, 0.2239], ["Ga", 0.1667, 0.3333, 0.2239], ["Ga", 0.3333, 0.6667, 0.2239], ["Ga", 0.3333, 0.1667, 0.2239], ["Ga", 0.5, 0.5, 0.2239], ["Ga", 0.6667, 0.8333, 0.2239], ["Ga", 0.5, 0.0, 0.2239], ["Ga", 0.6667, 0.3333, 0.2239], ["Ga", 0.8333, 0.6667, 0.2239], ["Ga", 0.8333, 0.1667, 0.2239], ["N", 0.1667, 0.6667, 0.2377], ["N", 0.3333, 1.0, 0.2377], ["N", 0.1667, 0.1667, 0.2377], ["N", 0.3333, 0.5, 0.2377], ["N", 0.5, 0.8333, 0.2377], ["N", 0.5, 0.3333, 0.2377], ["N", 0.6667, 0.6667, 0.2377], ["N", 0.8333, 1.0, 0.2377], ["N", 0.6667, 0.1667, 0.2377], ["N", 0.8333, 0.5, 0.2377], ["N", 0.0, 0.8333, 0.2377], ["N", 1.0, 0.3333, 0.2377], ["H", 0.3333, 1.0, 0.2597], ["H", 0.1667, 0.1667, 0.2597], ["H", 0.3333, 0.5, 0.2597], ["H", 0.5, 0.8333, 0.2597], ["H", 0.6667, 0.6667, 0.2597], ["H", 0.6667, 0.1667, 0.2597], ["H", 0.8333, 0.5, 0.2597], ["H", 0.0, 0.8333, 0.2597], ["H", 1.0, 0.3333, 0.2597], ["O", 0.6632, 0.3344, 0.9614], ["Sc", 0.6897, 0.8347, 0.8871], ["Si", 0.4836, 0.8457, 0.6617], ["Si", 0.0795, 0.39, 0.7584], ["Sc", 0.4913, 0.8198, 0.9363], ["O", 0.3074, 0.5971, 0.7941], ["O", 0.2424, 0.7279, 0.7151], ["O", 0.7868, 0.1234, 0.8072], ["O", 0.4291, 0.3582, 0.7565], ["O", 0.1865, 0.2718, 0.7003], ["O", 0.6056, 0.6891, 0.8428], ["O", 0.361, 0.3938, 0.8136], ["O", 0.7633, 0.3534, 0.6993], ["Sc", 0.7368, 0.2144, 0.7376], ["Sc", 0.6833, 0.1589, 0.9316], ["O", 0.6145, 0.7454, 0.7253], ["Sc", 0.0519, 0.9166, 0.7292], ["O", 0.744, 0.9497, 0.8475], ["Sc", 0.407, 0.1716, 0.8296], ["Si", 0.5743, 0.8703, 0.7286], ["N", 0.1083, 0.2461, 0.8991], ["Sc", 0.663, 0.6634, 0.9383], ["N", 0.5161, 0.3778, 0.6937], ["O", 0.171, 0.8679, 0.9603], ["O", 0.9775, 0.9389, 0.6922], ["O", 0.3622, 0.196, 0.6464], ["O", 0.0731, 0.619, 0.8519], ["Sc", 0.0789, 0.3829, 0.8749], ["O", 0.3157, 0.8459, 0.8576], ["N", 0.1607, 0.2955, 0.6466], ["Sc", 0.5427, 0.9868, 0.7881], ["Sc", 0.7543, 0.758, 0.7577], ["Sc", 0.2649, 0.6745, 0.7571], ["O", 0.5188, 0.4834, 0.9644], ["O", 0.9761, 0.679, 0.6294], ["Si", 0.1789, 0.6488, 0.6851], ["N", 0.5809, 0.7776, 0.6486], ["O", 0.7142, 0.8575, 0.7922], ["O", 0.2298, 0.9978, 0.6963], ["Sc", 0.9971, 0.8434, 0.9336], ["Sc", 0.8448, 0.473, 0.6644], ["O", 0.3339, 0.6658, 0.9612], ["Sc", 0.2371, 0.1758, 0.8864], ["N", 0.8376, 0.6632, 0.9571], ["O", 0.0037, 0.0056, 0.9595], ["O", 0.3896, 0.2065, 0.9583], ["Sc", 0.0124, 0.165, 0.9388], ["Si", 0.5764, 0.4123, 0.7722], ["Sc", 0.4893, 0.9915, 0.8776], ["O", 0.6635, 0.5788, 0.7815], ["O", 0.0668, 0.9653, 0.6386], ["O", 0.9489, 0.8224, 0.8395], ["O", 0.1536, 0.3299, 0.9614], ["Si", 0.6365, 0.823, 0.8235], ["N", 0.572, 0.1645, 0.8474], ["O", 0.6602, 0.1865, 0.7764], ["O", 0.0096, 0.5004, 0.9601], ["Si", 0.532, 0.3556, 0.9495], ["Si", 0.6134, 0.3297, 0.7136], ["O", 0.5136, 0.0049, 0.959], ["O", 0.7845, 0.3373, 0.9084], ["Sc", 0.178, 0.5045, 0.9424], ["O", 0.9099, 0.7219, 0.7441], ["O", 0.3075, 0.7332, 0.6608], ["O", 0.381, 0.0232, 0.7982], ["O", 0.2294, 0.4698, 0.7421], ["Si", 0.2506, 0.4445, 0.8094], ["O", 0.2295, 0.9388, 0.7503], ["Sc", 0.9677, 0.7897, 0.6662], ["Si", 0.863, 0.1048, 0.8352], ["Sc", 0.3339, 0.005, 0.936], ["Sc", 0.7234, 0.2857, 0.816], ["O", 0.1917, 0.7599, 0.7916], ["O", 0.9815, 0.0714, 0.8216], ["O", 0.2094, 0.4787, 0.841], ["O", 0.5192, 0.894, 0.6964], ["O", 0.7152, 0.0152, 0.7396], ["O", 0.8403, 0.1674, 0.9572], ["Sc", 0.617, 0.3196, 0.8832], ["Si", 0.0567, 0.9753, 0.8281], ["O", 0.153, 0.544, 0.9027], ["Si", 0.2071, 0.3956, 0.6758], ["O", 0.0392, 0.513, 0.7587], ["O", 0.7726, 0.6323, 0.6688], ["O", 0.433, 0.3106, 0.8638], ["O", 0.0353, 0.6539, 0.6805], ["Sc", 0.1574, 0.1071, 0.6716], ["O", 0.5343, 0.6972, 0.9098], ["O", 0.1228, 0.4814, 0.6823], ["O", 0.1951, 0.0725, 0.8473], ["O", 0.8602, 0.4952, 0.8057], ["O", 0.6416, 0.3467, 0.6442], ["O", 0.6401, 0.9816, 0.9044], ["O", 0.9315, 0.9581, 0.7543], ["O", 0.5606, 0.336, 0.8043], ["Sc", 0.8755, 0.0747, 0.7721], ["O", 0.9903, 0.6833, 0.9084], ["O", 0.5826, 0.4245, 0.918], ["O", 0.5054, 0.983, 0.6449], ["O", 0.5034, 0.1364, 0.9076], ["O", 0.1086, 0.3375, 0.7899], ["O", 0.9422, 0.251, 0.7468], ["O", 0.5031, 0.8451, 0.821], ["Sc", 0.2558, 0.6951, 0.8287], ["O", 0.1858, 0.0079, 0.9103], ["Sc", 0.1695, 0.7267, 0.8899], ["Sc", 0.3569, 0.4031, 0.7225], ["Sc", 0.8807, 0.5517, 0.7643], ["Si", 0.229, 0.9193, 0.7847], ["O", 0.9042, 0.2381, 0.8542], ["Sc", 0.5871, 0.6274, 0.6751], ["Si", 0.5001, 0.3398, 0.6577], ["O", 0.8202, 0.8213, 0.9115], ["O", 0.1178, 0.9608, 0.797], ["O", 0.887, 0.3641, 0.6349], ["O", 0.5015, 0.4764, 0.6428], ["O", 0.3495, 0.8541, 0.913], ["O", 0.5375, 0.1572, 0.7191], ["Sc", 0.9042, 0.6212, 0.8407], ["Sc", 0.8715, 0.5179, 0.934], ["N", 0.6855, 0.4013, 0.7468], ["Sc", 0.5429, 0.4821, 0.8363], ["Sc", 0.3625, 0.9609, 0.7167], ["O", 0.7146, 0.4865, 0.8552], ["N", 0.4532, 0.8599, 0.7524], ["O", 0.6373, 0.8028, 0.9618], ["O", 0.3693, 0.5193, 0.6862]]}, "definitions": "The barrier for holes is the channel's valence edge less the insulator's, and that for electrons is the insulator's conduction edge less the channel's. By our own rule, the glass's valence edge passes over one filled level for every 20 anions, which in oxides usually puts it 0.2 to 0.7 eV under the highest, and with nitrogen can put it further. Its conduction edge passes over up to as many empty levels that are spread over fewer than ten atoms.", "run_times": ["r²SCAN and HSE06 on the channel's crystal (4 atoms): 11 s on 16 vCPUs (Intel Xeon).", "melt, quench and vibrations of the glass with PET-MAD, 6 runs (113 atoms): 1,718 to 2,060 s each on 4 vCPUs (AMD EPYC).", "r²SCAN relaxation of the glass in the DFT code, 6 runs (113 atoms): 241 to 870 s each on 16 vCPUs (Intel Xeon).", "levels of the glass in the DFT code, once with HSE06 and twice with dielectric-dependent PBE0, 6 runs (113 atoms): 326 to 711 s each on 16 vCPUs (AMD EPYC, Intel Xeon).", "melt and quench of the insulator on the channel with PET-MAD, 10 runs (295 atoms): 1,313 to 1,963 s each on 16 vCPUs (AMD EPYC).", "r²SCAN relaxation of the stack in the DFT code, 10 runs (385 atoms): 329 to 1,426 s each on 16 vCPUs (AMD EPYC, Intel Xeon)."]}